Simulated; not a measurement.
{"formula": "HgVAsO6", "space_group": "P312", "property": "electric field gradients and quadrupole couplings", "method": {"name": "r²SCAN", "program": "dft", "known_error": "These runs use's own PAW data, which differ from the ground state's."}, "notes": ["The gradients are for atoms at rest. Vzz is the tensor's principal value of largest size. A coupling is the size of eQVzz/h, for the isotope's tabulated quadrupole moment Q (Stone, IAEA, INDC(NDS)-0833, 2021).", "Spin–orbit coupling is left out, which can move the gradients at and beside Hg. In our tests it moved some heavy elements' by next to nothing, and Bi's in Bi₂Se₃ by over half.", "We haven't compared a gradient at Hg with measurement, so the known error doesn't cover it.", "The remaining notes are on the crystal's structure and ground state.", "The gap in r²SCAN is typically 20 to 30% too narrow, by our tests."], "caution": "Some of these results are doubtful; see the notes after them.", "values": {"sites": {"Hg": {"Vzz_1e21_V_per_m2": -4.45, "asymmetry": 0.0, "Vzz_axis": "along c", "isotope": "201Hg", "quadrupole_coupling_size_MHz": 41.6, "highest_NQR_line_MHz": 20.8}, "V": {"Vzz_1e21_V_per_m2": 2.24, "asymmetry": 0.0, "isotope": "51V", "quadrupole_coupling_size_MHz": 2.81, "highest_NQR_line_MHz": 0.603}, "As": {"Vzz_1e21_V_per_m2": 0.074, "asymmetry": 0.0, "isotope": "75As", "quadrupole_coupling_size_MHz": 0.558, "highest_NQR_line_MHz": 0.279}, "O": {"Vzz_1e21_V_per_m2": -6.89, "asymmetry": 0.93, "isotope": "17O", "quadrupole_coupling_size_MHz": 4.26, "highest_NQR_line_MHz": 1.14}}}, "structure": {"cell": {"a": 4.943, "c": 4.924}, "sites": [["Hg", "1a", 0, 0, 0], ["V", "1d", "1/3", "2/3", 0.5], ["As", "1f", "2/3", "1/3", 0.5], ["O", "6l", 0.3842, 0.0062, 0.7075]], "relaxed_in": "r²SCAN", "starting_structure": "a calculated one from the Alexandria database"}, "ground_state": {"method": "r²SCAN", "program": "dft", "energy_above_hull_meV_per_atom": 64, "magnetic_order": "none"}, "notes_on_the_results": {"notes": ["Where the asymmetry is near 1, Vzz's sign and axis say little."]}, "run_times": {"this_property": ["r²SCAN single point with electric field gradients (9 atoms, 8×8×8 k-mesh): 44 s on 4 vCPUs (Intel Xeon)."]}}